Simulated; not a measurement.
{"formula": "C18H20CuN4O6", "space_group": "P-1", "property": "Bader charges", "method": {"name": "r²SCAN+rVV10, with Bader's analysis of the density", "program": "our DFT code", "known_error": "In our tests on over 100 crystals, our DFT code's and VASP's mean charges of an element differed by 0.01 e in the median, and by about 0.3 e at most, in perchlorates, where our DFT code's match a calculation with all the electrons."}, "notes": ["Sites are numbered by element in the order of the structure's list, and are given only where an element's atoms differ by 0.05 e or more.", "A Bader charge is not an oxidation state: in a salt it's usually smaller, and in an alloy it also counts how the atoms share the space.", "Our own script averages the atoms' charges, and gives any maximum of the density on a bond between two like atoms of a non-metal or metalloid to those atoms.", "The remaining notes are on the crystal's structure and ground state.", "r²SCAN binds monovalent Cu in oxides too weakly against divalent Cu and the metal, by about 0.1 eV for each Cu atom in our test against measurement. So it makes Cu₂O unstable against CuO and Cu, though the real one is stable.", "Without a U, the gap in r²SCAN+rVV10 of a compound with moments on an open d shell can be several times too narrow.", "r²SCAN+rVV10 can choose the wrong magnetic order, or give one to a crystal that really has none."], "caution": "The crystal's structure or ground state is in some doubt; see the notes after the results.", "structure": {"cell": {"a": 7.643, "b": 7.73, "c": 8.967, "alpha": 65.48, "beta": 71, "gamma": 79.57}, "sites": [["N", "2i", 0.1972, 0.1677, 0.9547], ["N", "2i", 0.2361, 0.4529, 0.3338], ["H", "2i", 0.0419, 0.2958, 0.4826], ["H", "2i", 0.1702, 0.3445, 0.7147], ["H", "2i", 0.1902, 0.8092, 0.564], ["H", "2i", 0.2182, 0.05, 0.4244], ["H", "2i", 0.2302, 0.6065, 0.0824], ["H", "2i", 0.2428, 0.0104, 0.1894], ["H", "2i", 0.4547, 0.5135, 0.6276], ["H", "2i", 0.4694, 0.8309, 0.8771], ["H", "2i", 0.4795, 0.7986, 0.6373], ["H", "2i", 0.48, 0.1447, 0.5808], ["Cu", "1a", 0, 0, 0], ["C", "2i", 0.1395, 0.9984, 0.6885], ["C", "2i", 0.2469, 0.9415, 0.5402], ["C", "2i", 0.2541, 0.3094, 0.8011], ["C", "2i", 0.2939, 0.1246, 0.0675], ["C", "2i", 0.3033, 0.5667, 0.1792], ["C", "2i", 0.4125, 0.4032, 0.7535], ["C", "2i", 0.4547, 0.9099, 0.5206], ["C", "2i", 0.4532, 0.2136, 0.0298], ["C", "2i", 0.4798, 0.6477, 0.1329], ["O", "2i", 0.0226, 0.1376, 0.6706], ["O", "2i", 0.0694, 0.3895, 0.3606], ["O", "2i", 0.1697, 0.8977, 0.8325]], "relaxed_in": "r²SCAN+rVV10", "starting_structure": "a measured one from the Crystallography Open Database"}, "values": {"mean_charges_e": {"N": -0.96, "H": 0.13, "Cu": 1.15, "C": 0.37, "O": -1.09}, "charges_of_unlike_sites_e": {"N1": -1.31, "N2": -0.6, "H1": 0.65, "H2": 0.14, "H3": 0.05, "H4": 0.03, "H5": 0.1, "H6": 0.11, "H7": 0.09, "H8": 0.11, "H9": 0.02, "H10": 0.0, "C1": 1.67, "C2": 0.0, "C3": 0.5, "C4": 0.51, "C5": 0.65, "C6": -0.01, "C7": 0.03, "C8": -0.02, "C9": -0.01, "O1": -1.27, "O2": -0.78, "O3": -1.22}, "mean_basin_volumes_Å3": {"N": 13.8, "H": 5.5, "Cu": 11.6, "C": 9.3, "O": 15.8}}, "ground_state": {"method": "r²SCAN+rVV10", "program": "our DFT code", "energy_above_hull_meV_per_atom": 265, "magnetic_order": "ferromagnetic", "kind_of_order_is_decided_in_this_method": false}, "notes_on_the_results": {"notes": ["The basins leave out 3% of the cell, where the density is under 0.001 electrons per bohr³.", "The remaining notes are on the crystal's structure and ground state.", "Its volume ends 7% smaller and its cell's b ends 6% shorter than in the measured structure from which it began. The calculation leaves out thermal and zero-point expansion.", "The magnetic order is undecided, since the lowest states are too close to rank with confidence. The spins lie 7.6 Å or more apart and hardly couple, so they would be paramagnetic at all but the lowest temperatures.", "The gap depends on the order: in r²SCAN+rVV10 and on the same k-points, another state, with opposed spins and no net moment, has a gap that is 0.09 eV wider."]}, "run_times": {"this_property": ["Our DFT code, r²SCAN+rVV10 single point with Bader charges (49 atoms, 96 k-points, spin-polarised): 82 s on 16 vCPUs (AMD EPYC)."]}}